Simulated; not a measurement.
{"formula": "HfCo3P2", "space_group": "C2/m", "property": "relaxed structure and formation energy", "method": {"name": "r²SCAN", "program": "dft", "known_error": "On magnetic metals in our tests, it missed measured formation enthalpies by 0.08 eV per atom and volumes by 2% on average. Its competing phases and elements may have used any of our builds. Put on one zero, their energies agreed within 0.13 meV per atom in nine of ten, but about one magnetic run in fifty ended in another state."}, "notes": ["A learned potential took the relaxation's first steps, and DFT finished it. No distortion of lower symmetry was looked for, except any that an order of spins or orbitals brings, so the crystal may be unstable against one.", "The values with spin–orbit coupling rest on a further run, with no atom moved and the spins started along c. All the others leave it out.", "The hull is built from a list of measured and predicted phases of these elements, in the same method. Most of those were relaxed by a learned potential and then loosely by DFT, which in a few left the potential's cell as it was.", "In our tests the cohesive energies of 22 transition metals missed by 0.4 eV per atom on average, and a compound carries its elements' errors in proportion.", "The states at the Fermi level are averaged over about 0.1 eV.", "A label such as Hf1 counts that element's sites, in the structure's order.", "The formation energy is relative to hcp Hf, ferromagnetic fcc Co (lower in r²SCAN than its usual form) and black P (measured enthalpies usually start from red P or else from white P, which lies higher).", "Our list of phases has no other structure of this formula, so none was compared.", "r²SCAN puts the magnetic metals Cr, Fe and Co too low in energy beside many of their compounds, so one that has been made can seem unstable, most of all where that element is among its competing phases. In our tests, the formation energies of CoSb, Co₂P, Zr₂Co, HfCo₂, FeGe, FeSi and Cr₃Si lay about 0.1 to 0.2 eV per atom above measured ones, but those of Pt's alloys with Cr or Fe (CrPt₃, FePt, FePt₃ and Fe₃Pt) lay about as far below.", "r²SCAN can give a metal moments that are too large, or that the real one lacks, and can choose the wrong order."], "caution": "Some of these results are doubtful; see the notes after them.", "values": {"formation_energy_eV_per_atom": -0.799, "energy_above_hull_meV_per_atom": 38, "cohesive_energy_eV_per_atom": 5.35, "band_gap_eV": 0.0, "states_at_fermi_level_per_eV_per_atom": 0.33, "unenhanced_sommerfeld_coefficient_mJ_per_K2_per_mol_of_atoms": 0.79, "density_g_per_cm3": 9.61, "volume_Å3_per_atom": 12.02, "magnetic_order": "ferromagnetic", "kind_of_order_is_decided_in_this_method": false, "net_moment_μB_per_formula_unit": 0.81, "formation_energy_with_spin_orbit_eV_per_atom": -0.797, "band_gap_with_spin_orbit_eV": 0.0, "states_at_fermi_level_with_spin_orbit_per_eV_per_atom": 0.33, "dimensions_of_bonding": 3, "is_polar": false, "nearest_neighbours_Å": {"Co–P": 2.11, "Hf–P": 2.7, "Hf–Co": 2.73}, "neighbours": {"Hf1": "10 Co (4 at 2.73, 2 at 2.81 and 4 at 3.23 Å), 6 P (2 at 2.76 and 4 at 2.80 Å) and 2 Hf at 3.55 Å [HfP₆ octahedron, angles 79 to 101°]", "Hf2": "6 P (2 at 2.70, 2 at 2.72 and 2 at 2.85 Å), 11 Co at 2.76 to 3.29 Å and 2 Hf at 3.55 Å [HfP₆ trigonal prism; 1 more P at 3.61 Å]", "Co1": "4 P (2 at 2.17 and 2 at 2.38 Å), 4 Co at 2.50 Å and 4 Hf at 2.94 Å", "Co2": "4 P (2 at 2.19 and 2 at 2.32 Å), 5 Co (1 at 2.46, 2 at 2.50 and 2 at 2.57 Å) and 3 Hf (1 at 2.76, 1 at 2.81 and 1 at 3.08 Å)", "Co3": "4 P (1 at 2.11, 1 at 2.21 and 2 at 2.28 Å), 5 Co (1 at 2.46, 2 at 2.55 and 2 at 2.57 Å) and 3 Hf (2 at 2.82 and 1 at 3.07 Å) [CoP₄ tetrahedron, angles 103 to 118°]", "Co4": "4 P (1 at 2.16, 1 at 2.18 and 2 at 2.29 Å), 3 Co (1 at 2.50 and 2 at 2.66 Å) and 5 Hf (2 at 2.92, 2 at 3.23 and 1 at 3.29 Å) [CoP₄ tetrahedron, angles 102 to 114°]", "Co5": "4 P (1 at 2.16, 2 at 2.29 and 1 at 2.35 Å), 5 Co (1 at 2.50, 2 at 2.55 and 2 at 2.57 Å) and 3 Hf (2 at 2.73 and 1 at 3.13 Å)", "P1": "6 Co (1 at 2.18, 1 at 2.21 and 4 at 2.29 Å) and 3 Hf (1 at 2.76 and 2 at 2.85 Å)", "P2": "7 Co at 2.11 to 2.32 Å and 2 Hf at 2.70 Å", "P3": "5 Co at 2.16 to 2.38 Å and 4 Hf (2 at 2.72 and 2 at 2.80 Å)"}, "lowest_mixture_of_other_formulas": [{"formula": "Hf2Co4P3", "space_group": "P-62m", "share_of_atoms": 0.562, "formation_energy_eV_per_atom": -0.943, "structure_is_from": "the Materials Project"}, {"formula": "Hf2Co12P7", "space_group": "P-6", "share_of_atoms": 0.438, "formation_energy_eV_per_atom": -0.701, "structure_is_by_analogy": true}], "energy_above_that_mixture_meV_per_atom": 38}, "structure": {"cell": {"a": 14.485, "b": 3.552, "c": 8.826, "beta": 107.68}, "sites": [["Hf", "2a", 0, 0, 0], ["Hf", "4i", 0.1531, 0, 0.6904], ["Co", "2d", 0, 0.5, 0.5], ["Co", "4i", 0.0411, 0, 0.3322], ["Co", "4i", 0.2185, 0, 0.391], ["Co", "4i", 0.3217, 0, 0.0375], ["Co", "4i", 0.3799, 0, 0.7981], ["P", "4i", 0.1991, 0, 0.1329], ["P", "4i", 0.3612, 0, 0.5464], ["P", "4i", 0.4614, 0, 0.2178]], "relaxed_in": "r²SCAN", "before_relaxation": {"source": "a calculated one from the Alexandria database", "space_group": "C2/m", "cell": {"a": 14.603, "b": 3.567, "c": 8.887, "beta": 107.63}, "sites": [["Hf", "2a", 0, 0, 0], ["Hf", "4i", 0.1533, 0, 0.692], ["Co", "2d", 0, 0.5, 0.5], ["Co", "4i", 0.0411, 0, 0.3335], ["Co", "4i", 0.2185, 0, 0.3906], ["Co", "4i", 0.3215, 0, 0.037], ["Co", "4i", 0.3809, 0, 0.7981], ["P", "4i", 0.1982, 0, 0.1325], ["P", "4i", 0.3609, 0, 0.5455], ["P", "4i", 0.4608, 0, 0.2169]]}}, "notes_on_the_results": {"notes": ["Through its 6 P, Hf1 shares edges with 4 Hf and 10 Co, and corners with 8 Hf (Hf–P–Hf 138 to 153°) and 12 Co. Through its 6 P, Hf2 shares faces with 2 Hf, edges with 1 Hf and 11 Co, and corners with 4 Hf (Hf–P–Hf 138 to 153°) and 14 Co. Through its 4 P, each Co shares edges with 3 to 5 Hf and 3 to 7 Co, and corners with 3 to 6 Hf and 6 to 13 Co (Co–P–Co 102 to 143°).", "The magnetic order is undecided, since the lowest states are too close to rank with confidence."]}, "run_times": {"relaxation_and_ground_state": ["The learned potential PET-OMat, first guess at the structure, which DFT may not use (18 atoms): 8 s on 4 vCPUs (Intel Xeon).", "r²SCAN single point (18 atoms, 60 k-points, spin-polarised): 30 s on 4 vCPUs (AMD EPYC).", "r²SCAN single point, 52 runs: from 9 s (18 atoms, 180 k-points, light settings) to 1.8 min (36 atoms, 240 k-points, spin-polarised) on 16 vCPUs, summing to 32 min.", "r²SCAN relaxation, 2 runs (spin-polarised): 50 s (18 atoms, 192 k-points, 6 steps) and 80 s (36 atoms, 84 k-points, 5 steps) on 16 vCPUs (AMD EPYC).", "r²SCAN single point, 3 runs (18 atoms, 180 k-points, spin-polarised, light settings): 41 to 72 s each on 16 vCPUs (AMD EPYC), summing to 2.9 min.", "r²SCAN single point with band energies (18 atoms, 480 k-points, bands at 320 k-points, spin-polarised): 89 s on 16 vCPUs (AMD EPYC).", "r²SCAN single point with density of states (18 atoms, 96 k-points, 768-point k-mesh for the density of states, spin-polarised): 42 s on 16 vCPUs (AMD EPYC).", "r²SCAN+SOC single point with density of states (18 atoms, 96 k-points, 768-point k-mesh for the density of states): 2.1 min on 16 vCPUs (AMD EPYC).", "Together these used 11 vCPU-hours."]}}